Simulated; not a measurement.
{"formula": "CoMnCr2Se6", "space_group": "R3", "property": "relaxed structure and formation energy", "method": {"name": "r²SCAN", "program": "dft", "known_error": "On magnetic metals in our tests, it missed measured formation enthalpies by 0.08 eV per atom and volumes by 2% on average. Its competing phases and elements may have used one too. Put on one zero, their energies agreed within 0.13 meV per atom in nine of ten, but about one magnetic run in fifty ended in another state."}, "notes": ["A learned potential took the relaxation's first steps, and DFT finished it. No distortion of lower symmetry was looked for, except any that an order of spins or orbitals brings, so the crystal may be unstable against one.", "The hull is built from a list of measured and predicted phases of these elements, in the same method. Most of those were relaxed by a learned potential and then loosely by DFT, which in a few left the potential's cell as it was.", "In our tests the cohesive energies of 22 transition metals missed by 0.4 eV per atom on average, and a compound carries its elements' errors in proportion.", "The states at the Fermi level are averaged over about 0.1 eV.", "A label such as Cr1 counts that element's sites, in the structure's order.", "Our list of phases has no other structure of this formula, so none was compared.", "Without a U, r²SCAN can turn an insulating sulfide or selenide with moments into a metal, as r²SCAN did GaV₄S₈ in our tests, though most such metals had no gap in HSE06 either.", "r²SCAN can give a metal moments that are too large, or that the real one lacks, and can choose the wrong order."], "caution": "Some of these results are doubtful; see the notes after them.", "structure": {"cell": {"a": 6.323, "c": 16.8}, "sites": [["Co", "3a", 0, 0, 0], ["Mn", "3a", 0, 0, 0.4981], ["Cr", "3a", 0, 0, 0.1892], ["Cr", "3a", 0, 0, 0.6872], ["Se", "9b", 0.003, 0.697, 0.0904], ["Se", "9b", 0.0098, 0.3556, 0.2614]], "relaxed_in": "r²SCAN", "before_relaxation": {"source": "a calculated one from the Alexandria database", "space_group": "R3", "cell": {"a": 6.334, "c": 16.656}, "sites": [["Co", "3a", 0, 0, 0], ["Mn", "3a", 0, 0, 0.4984], ["Cr", "3a", 0, 0, 0.1879], ["Cr", "3a", 0, 0, 0.6862], ["Se", "9b", 0.0051, 0.6951, 0.0895], ["Se", "9b", 0.0076, 0.3551, 0.2601]]}}, "values": {"formation_energy_eV_per_atom": -0.638, "energy_above_hull_meV_per_atom": 93, "cohesive_energy_eV_per_atom": 3.65, "band_gap_eV": 0.0, "states_at_fermi_level_per_eV_per_atom": 0.32, "unenhanced_sommerfeld_coefficient_mJ_per_K2_per_mol_of_atoms": 0.75, "density_g_per_cm3": 5.92, "volume_Å3_per_atom": 19.39, "magnetic_order": "ferromagnetic", "kind_of_order_is_decided_in_this_method": true, "net_moment_μB_per_formula_unit": 10.0, "dimensions_of_bonding": 3, "is_polar": true, "nearest_neighbours_Å": {"Co–Se": 2.43, "Cr–Se": 2.51, "Mn–Se": 2.52}, "neighbours": {"Co": "6 Se (3 at 2.43 and 3 at 2.45 Å) [CoSe₆ octahedron, angles 86 to 97°]", "Mn": "6 Se (3 at 2.52 and 3 at 2.58 Å) [MnSe₆ octahedron, angles 85 to 98°]", "Cr1": "6 Se (3 at 2.53 and 3 at 2.54 Å) [CrSe₆ octahedron, angles 82 to 99°]", "Cr2": "6 Se (3 at 2.51 and 3 at 2.54 Å) [CrSe₆ octahedron, angles 83 to 100°]", "Se1": "1 Co at 2.45 Å, 2 Cr at 2.51 and 2.54 Å and 1 Mn at 2.52 Å", "Se2": "1 Co at 2.43 Å, 2 Cr at 2.53 and 2.54 Å and 1 Mn at 2.58 Å"}, "shortest_distances_of_other_pairs_Å": {"Mn–Cr": 3.18, "Co–Cr": 3.18}, "lowest_mixture_of_other_formulas": [{"formula": "MnCr2Se4", "space_group": "Fd-3m", "share_of_atoms": 0.7, "formation_energy_eV_per_atom": -0.9, "structure_is_by_analogy": true}, {"formula": "CoSe2", "space_group": "Pnnm", "share_of_atoms": 0.3, "formation_energy_eV_per_atom": -0.335, "structure_is_from": "the Materials Project"}], "energy_above_that_mixture_meV_per_atom": 93}, "notes_on_the_results": {"notes": ["Through its 6 Se, Co shares a face with 1 Cr, edges with 3 Cr, and corners with 6 Mn and 3 Cr. Through its 6 Se, Mn shares a face with 1 Cr, edges with 3 Cr, and corners with 6 Co and 3 Cr. Through its 6 Se, Cr1 shares a face with 1 Co, edges with 3 Mn, and corners with 3 Co and 6 Cr (Cr–Se–Cr 129 to 132°). Through its 6 Se, Cr2 shares a face with 1 Mn, edges with 3 Co, and corners with 3 Mn and 6 Cr (Cr–Se–Cr 129 to 132°).", "The formation energy is relative to ferromagnetic fcc Co (lower in r²SCAN than its usual form), antiferromagnetic δ-Mn (lower in r²SCAN than its usual form), antiferromagnetic bcc Cr and trigonal Se.", "The Co and Mn ions lie on a symmetry axis and, by a rough count from the net moment, may have their d level partly filled, and no run started from a Jahn–Teller distortion that alternates from ion to ion. So r²SCAN could have missed a gap that needs such a distortion, or an order of the orbitals or charges."]}, "run_times": {"relaxation_and_ground_state": ["The learned potential PET-OMat, first guess at the structure, which DFT may not use (10 atoms): 7 s on 4 vCPUs (Intel Xeon).", "r²SCAN single point (10 atoms, 4×4×4 k-mesh, spin-polarised): 24 s on 4 vCPUs (AMD EPYC).", "r²SCAN single point, 31 runs (spin-polarised): from 14 s (10 atoms, 6×6×6 k-mesh, light settings) to 2.4 min (20 atoms, 200 k-points, light settings) on 16 vCPUs (AMD EPYC), summing to 26 min.", "r²SCAN relaxation, 4 runs (spin-polarised): from 30 s (10 atoms, 6×6×6 k-mesh, 5 steps) to 97 s (20 atoms, 96 k-points, 6 steps) on 16 vCPUs (AMD EPYC), summing to 3.6 min.", "r²SCAN single point, 12 runs (spin-polarised, light settings): from 33 s (10 atoms, 6×6×6 k-mesh) to 13 min (20 atoms, 160 k-points) on 16 vCPUs (AMD EPYC), summing to 58 min.", "r²SCAN single point with band energies, 2 runs (10 atoms, 448 k-points, spin-polarised): 39 s (bands at 26 k-points) and 64 s (bands at 246 k-points) on 16 vCPUs (AMD EPYC).", "Together these used 24 vCPU-hours."]}}